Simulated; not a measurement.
{"formula": "Ba4MgSi2N6", "space_group": "Fddd", "property": "point defect", "of": {"defect": "Nd on Ba's site", "site": ["Ba", "16g", 0.125, 0.125, 0.2938]}, "method": {"name": "HSE06 supercell at one k-point, with the atoms held where r²SCAN left them after a search in PBEsol, and corrected for its size, with the 4f electrons of Nd held in the core, as many as Nd³⁺ has", "program": "VASP 6.6.1, with our DFT code for the band gap and the permittivities, and pydefect 0.10.1 for the correction", "known_error": "This sort of defect wasn't checked systematically, but donors' levels deeper than 0.1 eV were 0.3 eV from measured ones on average, and anion vacancies' 0.5 eV; any level at which the 4f shell of Nd gains or loses an electron is missing, and so is any charge that needs one."}, "notes": ["Charges from +1 to −1 were calculated, in a supercell of 78 atoms whose images lie 11.4 Å apart. There, at one mean-value k-point, away from Γ, VASP relaxed eleven defect structures with PBEsol, and then, with r²SCAN, the best at each charge that the defect held. A relaxation stops, often at its first step in the second functional, once it is predicted to gain under 4 meV more in the first or 8 meV in the second, and that gain is counted. One that runs out of steps may have up to 50 meV left. The size correction (after Kumagai and Oba) uses a static permittivity of 19 to 26 by axis. Of two sites it is on the one that is lowest at a charge of +1, by 0.65 eV in PBEsol. Its other charges were started only there, and on another site its levels may differ.", "Only the nearest neighbours are listed, so longer bonds may be left out.", "The remaining notes are on the crystal's structure and ground state.", "The gap in r²SCAN is typically 20 to 30% too narrow, by our tests."], "caution": "Some of these results are doubtful; see the notes after them.", "values": {"host_band_gap_eV": 2.56, "stable_charges": [1, 0], "further_charges_may_be_stable": true, "transition_levels": [{"charges": "+1/0", "above_valence_band_eV": 2.53, "below_conduction_band_eV": 0.02, "kind": "shallow donor"}]}, "structure": {"origin_choice": 2, "cell": {"a": 7.89, "b": 11.363, "c": 20.414}, "sites": [["Ba", "16g", 0.125, 0.125, 0.2938], ["Ba", "16g", 0.125, 0.125, 0.4749], ["Mg", "8a", 0.125, 0.125, 0.125], ["Si", "16e", 0.4671, 0.125, 0.125], ["N", "16f", 0.125, 0.5099, 0.125], ["N", "32h", 0.0855, 0.3705, 0.4431]], "relaxed_in": "r²SCAN", "starting_structure": "a calculated one from the Materials Project"}, "ground_state": {"method": "r²SCAN", "program": "our DFT code", "energy_above_hull_meV_per_atom": 0, "magnetic_order": "none"}, "notes_on_the_results": {"notes": ["VASP then ran HSE06 on two of the defect's structures and on the perfect cell, with the atoms held. Those are the states that were stable in r²SCAN or might become so, and the hybrid hasn't tested any other charge. The valence-band top is the perfect cell's highest level, moved by r²SCAN's step from its k-point to the true top, and the gap of 2.6 eV is HSE06's by our DFT code.", "As the Fermi level rises through the gap, the defect's charge goes from +1 to 0. (+1/0) is shallow: no deeper state of its electron was found, and a hydrogen-like model with a calculated band mass of 0.81 free-electron masses binds it by roughly 0.024 eV. No negative state was found to be stable in the gap.", "Counting from the valence-band top, the study from r²SCAN's energies, in the same gap, has (+1/0) shallow, about 0.024 eV from the conduction-band bottom by a hydrogen-like model.", "At a charge of +1, it has 4 N at 2.33 to 2.52 Å, where Ba had 6 N at 2.64 to 3.00 Å (of which 2 N are now 3.26 Å away), and lies 0.4 Å off the site.", "In HSE06 some of the charge is in a band at a charge of 0, so that state is left out.", "The 4f electrons of Nd are held in the core, so any band edge, level or trapping that they would bring is left out. At a charge of −1 the extra electrons spread widely from each of the search's usual starting structures that settled in PBEsol, whose conduction band lies too low. So four distorted starting structures were relaxed again at a k-point where that band lies 0.31 eV higher. None gave a settled structure with those electrons localised in the gap. A DX centre isn't ruled out.", "These further numbers aren't settled. A state at a charge of 0 isn't counted, since some of the charge is in a band. If it is counted, then by HSE06's own states, at +1 and 0, (+1/0) lies 0.13 eV below the conduction-band bottom. The energy of so spread an electron depends on the cell. At its one k-point, the perfect crystal's lowest empty level lies 0.10 eV above the conduction-band bottom, and the electron gains up to 0.10 eV by exchange with itself.", "A shallow level's depth isn't the hybrid's own, since the model takes its mass and permittivity from the study in r²SCAN. HSE06 often makes so wide a gap too narrow, by a few tenths of an eV or, in the widest, by over 2 eV, so levels may lie further from one edge or both than is given, and one just inside the true gap may be missed."]}, "run_times": {"this_property": ["Our DFT code, r²SCAN single point (26 atoms, 24 k-points): 19 s on 4 vCPUs (AMD EPYC).", "Our DFT code, HSE06 single point with band energies (26 atoms, 24 k-points, bands at 3 k-points): 3.1 min on 16 vCPUs (AMD EPYC).", "Our DFT code, r²SCAN single point with band energies (26 atoms, 63 k-points, bands at 4 k-points): 8 s on 16 vCPUs (AMD EPYC).", "Our DFT code, r²SCAN DFPT Γ-point phonons, permittivity and Born charges with their ground state (26 atoms, 45 k-points, further k-points of its own for the field's response): 74 s on 16 vCPUs (AMD EPYC).", "pydefect, finite-size charge corrections, 11 runs: 2 to 3 s each on 4 vCPUs (AMD EPYC), summing to 27 s.", "Its runs, timed or not, include those on the perfect crystal, and the semilocal search for the defect's structures."]}}